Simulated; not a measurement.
{"material": "Tl on CdTe(001)", "family": "semiconductors under one contact", "design": {"semiconductor": "CdTe", "face": "(001)", "contact": "Tl"}, "name": "Tl on CdTe(001)", "semiconductor": "CdTe", "semiconductor_face": "(001)", "contact": "Tl", "contact_structure": "hcp", "contact_space_group": "P6_3/mmc", "spin": "none, so any magnetic order is left out", "terminating_element": null, "segregated_element": null, "method": "Periodic cells of alternating semiconductor and contact, each with two interfaces and its own orientation of the contact, which takes the strain. The learned potential PET-MAD chose each cell's endings and arrangement. Our DFT code then relaxed all but the semiconductor's middle in r²SCAN (PAW, 480 eV). A barrier joins r²SCAN's Fermi level to the bulk's HSE06 band edges through the electrostatic potential in that middle, with spin–orbit coupling in the valence edge. It and the interface energy are means of the cell's two interfaces. The interface energy is against the bulk semiconductor and the strained contact, whose strain energy is the learned potential's, at the chemical potentials given, which are in the middle of any range that is left free, and against the pure element for any added atoms. That with no reservoir has each cell at the potentials that favour it least, of those that the two crystals allow. A relaxation has settled once its forces are under 0.12 eV/Å and the next step promises under 0.03 eV, or once they are under 0.35 eV/Å and two steps have gained under 0.03 eV.", "check_against_measurements": {"summary": "The calculated electron barriers were compared with 84 published values, for cleanly laid metals and a few silicides on 16 semiconductors, and their difference between two semiconductors under one contact was 0.42 eV off (root mean square), or 0.38 eV without two partly finished cases. Diamond, SiC, GaN and ZnO were then set aside, as their barriers had been 0.6 to 1.2 eV off in separate checks of changing the contact, and on the other eleven it was 0.30 eV off, against 0.58 eV for predicting none, with barriers that were 0.16 eV too low on average, and nearly 0.4 eV on ZnS, ZnTe and CdTe. The difference between two contacts on one III–V crystal was worse than predicting none, and so was that between two nitrides or other such compounds on Si or Ge. On Ge, counting a later comparison, six of the seven contacts that were calculated under 0.35 eV measure 0.49 to 0.60. The ordered alloys, InAs, GaSb, AlSb, AlP, BP, BAs, BeTe, CdSe, the polar faces of CdS, compound contacts on any of these but Si and Ge, hole barriers, interface energies and the effect of changing the face are unchecked.", "properties": {"electron barrier": {"bar": "missed, with an error in a change of 0.42 eV, against a bar of 0.40 and 1.50 for predicting no change, once two partly finished cases are counted", "least_change_taken_as_resolved": "0.45 eV"}}, "failed": {"a barrier's change between two contacts on one III–V crystal": "an error in a change of 0.22 eV, against a bar of 0.40 and 0.17 for predicting no change", "a barrier's change between two nitrides or other such compounds on Si or Ge": "an error in a change of 0.36 eV, against a bar of 0.40 and 0.26 for predicting no change"}}, "notes": ["every interface is clean and at 0 K; the search lets the outer 3 to 4 Å of each crystal mix, which for a reactive metal can take up most or all of the contact, as that may be only 11 Å thick", "the search is short and can miss the lowest arrangement, and the barriers have no image lowering or band bending", "the k-mesh is shifted to leave out the zone's centre, so states at a band's very edge aren't sampled; a negative barrier means that the Fermi level lies in the band, and its size is rough", "VASP supplied the band edges' small steps from the k-mesh to the true extrema, and the spin–orbit shift"], "caution": "Some of these results are doubtful; see the notes after them.", "electron_barrier_eV": 0.16, "hole_barrier_eV": 1.09, "hse06_band_gap_eV": 1.24, "interface_energy_J_per_m2": 0.19, "interface_energy_with_no_reservoir_J_per_m2": 0.47, "values_are": "means over the cells", "cells_without_a_result": 0, "barrier_standard_error_eV": 0.14, "barrier_standard_error_is": "from the 0.14 eV by which such a contact's cells usually scatter", "chemical_potentials_against_the_elements_eV": {"Cd": -0.57, "Te": -0.57, "Tl": 0.0}, "cells": [{"contact_face": "(10-11)", "contact_strains_percent": [0.6, -4.8], "area_angstrom2": 64.6, "formula": "Cd21Te25Tl26", "electron_barrier_eV": 0.16, "hole_barrier_eV": 1.09, "interface_energy_J_per_m2": 0.19, "k_mesh": [4, 4, 1], "largest_force_eV_per_angstrom": 0.068, "relaxation_settled": true, "thickest_mixed_layer_angstrom": 4.9, "contact_atoms": 26, "contact_atoms_over_3.6_angstrom_from_the_semiconductors": 10, "structure_from_the_learned_potential": {"lattice_angstrom": [[4.639, 4.639, 0.0], [-9.278, 4.639, 0.0], [-0.959, 3.368, 38.326]], "species": ["Tl", "Tl", "Tl", "Tl", "Tl", "Tl", "Tl", "Tl", "Tl", "Te", "Te", "Te", "Cd", "Cd", "Cd", "Te", "Te", "Te", "Cd", "Cd", "Cd", "Te", "Te", "Te", "Cd", "Cd", "Cd", "Te", "Te", "Te", "Cd", "Cd", "Cd", "Te", "Te", "Te", "Cd", "Cd", "Cd", "Te", "Te", "Te", "Cd", "Cd", "Cd", "Te", "Te", "Te", "Cd", "Cd", "Cd", "Te", "Te", "Te", "Tl", "Tl", "Tl", "Tl", "Tl", "Tl", "Tl", "Tl", "Tl", "Te", "Tl", "Tl", "Tl", "Tl", "Tl", "Tl", "Tl", "Tl"], "cartesian_positions_angstrom": [[-1.094, 2.216, -15.846], [-4.528, 3.432, -15.753], [-4.729, 6.687, -15.86], [-7.528, 4.812, -15.019], [-1.75, 5.33, -15.028], [1.933, 4.11, -14.974], [-4.47, 2.353, -12.585], [-0.098, 2.306, -12.567], [-4.638, 6.931, -12.59], [-6.951, 4.611, -11.614], [-2.296, 4.674, -11.577], [2.324, 4.614, -11.554], [-4.638, 4.642, -9.837], [-9.236, 4.634, -9.828], [0.001, 4.645, -9.802], [-4.633, 6.955, -8.204], [0.006, 2.314, -8.199], [0.008, 6.97, -8.197], [-2.31, 2.319, -6.547], [-2.314, 6.958, -6.55], [2.328, 2.32, -6.549], [-2.32, 4.639, -4.92], [-6.959, 4.639, -4.92], [2.32, 4.639, -4.92], [0.0, 0.0, -3.28], [0.0, 4.639, -3.28], [-4.639, 4.639, -3.28], [0.0, 2.32, -1.64], [0.0, 6.959, -1.64], [-4.639, 6.959, -1.64], [-2.32, 6.959, 0.0], [2.32, 2.32, 0.0], [-2.32, 2.32, 0.0], [-6.959, 4.639, 1.64], [2.32, 4.639, 1.64], [-2.32, 4.639, 1.64], [0.0, 4.639, 3.28], [-4.639, 4.639, 3.28], [0.0, 0.0, 3.28], [0.0, 6.959, 4.92], [-4.639, 6.959, 4.92], [0.0, 2.32, 4.92], [2.323, 2.294, 6.536], [-2.323, 2.315, 6.535], [-2.315, 6.977, 6.54], [2.354, 4.628, 8.177], [-2.309, 4.644, 8.183], [-7.017, 4.64, 8.226], [0.043, 4.55, 9.757], [-4.649, 4.747, 9.749], [-0.05, 0.057, 9.903], [-4.589, 2.318, 11.395], [-4.786, 6.967, 11.604], [0.063, 2.361, 11.66], [-7.001, 4.194, 12.568], [-2.262, 4.858, 12.513], [2.305, 5.524, 13.101], [2.339, 2.397, 14.249], [-4.532, 3.557, 14.849], [-3.128, 6.743, 15.208], [2.144, 5.983, 16.514], [-8.657, 4.653, 16.884], [-2.842, 4.431, 17.726], [-0.93, 7.016, 17.588], [0.378, 3.348, 17.41], [-5.698, 6.023, 17.423], [3.147, 4.253, 19.386], [0.406, 5.667, 20.223], [-3.319, 7.304, 19.853], [-7.816, 6.132, 20.174], [-1.557, 3.062, 20.285], [-4.933, 4.3, 20.424]]}, "structure_relaxed_in_r2scan": {"lattice_angstrom": [[4.639, 4.639, 0.0], [-9.278, 4.639, 0.0], [-0.967, 3.528, 38.093]], "species": ["Tl", "Tl", "Tl", "Tl", "Tl", "Tl", "Tl", "Tl", "Tl", "Te", "Te", "Te", "Cd", "Cd", "Cd", "Te", "Te", "Te", "Cd", "Cd", "Cd", "Te", "Te", "Te", "Cd", "Cd", "Cd", "Te", "Te", "Te", "Cd", "Cd", "Cd", "Te", "Te", "Te", "Cd", "Cd", "Cd", "Te", "Te", "Te", "Cd", "Cd", "Cd", "Te", "Te", "Te", "Cd", "Cd", "Cd", "Te", "Te", "Te", "Tl", "Tl", "Tl", "Tl", "Tl", "Tl", "Tl", "Tl", "Tl", "Te", "Tl", "Tl", "Tl", "Tl", "Tl", "Tl", "Tl", "Tl"], "cartesian_positions_angstrom": [[-1.343, 2.314, -15.678], [-4.693, 3.404, -16.332], [-4.972, 6.534, -15.891], [-7.655, 4.586, -14.884], [-1.96, 5.427, -15.067], [1.997, 4.052, -14.734], [-4.498, 2.393, -12.769], [-0.04, 2.309, -12.496], [-4.689, 6.976, -12.485], [-6.891, 4.623, -11.591], [-2.277, 4.684, -11.596], [2.342, 4.696, -11.507], [-4.563, 4.628, -9.846], [-9.198, 4.641, -9.828], [-0.011, 4.671, -9.834], [-4.618, 6.952, -8.196], [0.021, 2.334, -8.199], [0.019, 6.972, -8.18], [-2.294, 2.317, -6.558], [-2.307, 6.96, -6.556], [2.336, 2.322, -6.562], [-2.32, 4.639, -4.92], [-6.959, 4.639, -4.92], [2.32, 4.639, -4.92], [0.0, 0.0, -3.28], [0.0, 4.639, -3.28], [-4.639, 4.639, -3.28], [0.0, 2.32, -1.64], [0.0, 6.959, -1.64], [-4.639, 6.959, -1.64], [-2.32, 6.959, 0.0], [2.32, 2.32, 0.0], [-2.32, 2.32, 0.0], [-6.959, 4.639, 1.64], [2.32, 4.639, 1.64], [-2.32, 4.639, 1.64], [0.0, 4.639, 3.28], [-4.639, 4.639, 3.28], [0.0, 0.0, 3.28], [0.0, 6.959, 4.92], [-4.639, 6.959, 4.92], [0.0, 2.32, 4.92], [2.319, 2.322, 6.567], [-2.324, 2.317, 6.567], [-2.314, 6.989, 6.568], [2.361, 4.64, 8.214], [-2.326, 4.655, 8.185], [-6.998, 4.66, 8.229], [0.008, 4.577, 9.804], [-4.644, 4.77, 9.825], [-0.011, 0.025, 9.957], [-4.649, 2.355, 11.415], [-4.71, 6.958, 11.7], [0.103, 2.382, 11.668], [-6.984, 4.445, 12.53], [-2.208, 4.781, 12.646], [2.293, 5.129, 12.55], [2.52, 2.492, 14.673], [-4.606, 3.594, 14.782], [-3.171, 6.854, 15.432], [2.415, 6.141, 15.722], [-8.914, 4.722, 16.888], [-2.726, 4.317, 17.442], [-0.423, 6.626, 17.474], [0.457, 3.417, 17.187], [-5.814, 5.809, 17.66], [2.896, 4.21, 19.062], [0.393, 5.592, 20.596], [-3.101, 7.316, 19.366], [-8.338, 6.089, 19.936], [-1.793, 3.34, 20.218], [-4.994, 4.096, 20.599]]}}], "notes_on_the_results": {"notes": ["in cell 1 the two interfaces together are rich in the semiconductor's anions, as the search could choose among a face's endings and add atoms; a real contact with fewer to draw on could have another barrier", "in its cell the two crystals have mixed, so the interface isn't abrupt: the barrier there is that of the mixed layer found, and not of the contact's own crystal and face, and the interface energy includes the heat of that reaction, as far as this thin cell and short search let it go", "the search could add or remove atoms at the chemical potentials given, as if from a reservoir, and the interface energy includes what that gained; had the two crystals been their only source, with pure elements left over, the same cells would give 0.47 J/m², or less if those elements reacted in turn", "the calculated gap is 0.2 to 0.4 eV narrower than the measured one"]}, "run_times": ["structure search with the learned potential PET-MAD (72 atoms): 356 s on 16 vCPUs (AMD EPYC).", "r²SCAN relaxation in our DFT code (72 atoms): 189 s on 16 vCPUs (AMD EPYC).", "r²SCAN single point in our DFT code (72 atoms): 475 s on 16 vCPUs (Intel Xeon)."]}